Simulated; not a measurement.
{"formula": "Y2Rh6B", "space_group": "Fm-3m", "property": "Bader charges", "method": {"name": "r²SCAN, with Bader's analysis of the density", "program": "our DFT code", "known_error": "In our tests on over 100 crystals, our DFT code's and VASP's mean charges of an element differed by 0.01 e in the median, and by about 0.3 e at most, in perchlorates, where our DFT code's match a calculation with all the electrons."}, "notes": ["A Bader charge is not an oxidation state: in a salt it's usually smaller, and in an alloy it also counts how the atoms share the space.", "Our own script averages the atoms' charges, and gives any maximum of the density on a bond between two like atoms of a non-metal or metalloid to those atoms.", "Electrons between the atoms, as in an electride, count as an atom's unless the density has a maximum there."], "values": {"mean_charges_e": {"Y": 1.7, "Rh": -0.58, "B": 0.08}, "mean_basin_volumes_Å3": {"Y": 12.7, "Rh": 17.4, "B": 6.3}}, "structure": {"cell": {"a": 8.166}, "sites": [["Y", "8c", 0.25, 0.25, 0.25], ["Rh", "24e", 0.2575, 0, 0], ["B", "4a", 0, 0, 0]], "relaxed_in": "r²SCAN", "starting_structure": "a calculated one from the Open Quantum Materials Database"}, "ground_state": {"method": "r²SCAN", "program": "our DFT code", "energy_above_hull_meV_per_atom": 0, "magnetic_order": "none"}, "run_times": {"this_property": ["Our DFT code, r²SCAN single point with Bader charges (9 atoms, 9×9×9 k-mesh): 17 s on 4 vCPUs (AMD EPYC)."]}}